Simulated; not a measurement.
{"step": "Ru(acac)(CO)2* → Ru(CO)2* + acac*", "abbreviations": {"acac": "acetylacetonate, C5H7O2"}, "face": "Ru(0001)", "about": "Part of a network of reactions for the thermal atomic layer deposition of Ru on itself. The slab was cut from the crystal at rev-vdW-DF2's lattice (a = 2.711, c = 4.276 Å), and is 6.4 Å thick, with its lowest 50% of atoms held. In rev-vdW-DF2's tests of this slab with Cl, CO and an adatom, a finer k-mesh than the energies' moved an energy of adsorption by up to 0.01 eV (0.5%), a wider cell (where the site was the same) by 0.01 eV (0.6%), and more held layers by 0.07 eV (3.3%), where the percentages are of those energies' mean size.", "method": "Plane-wave PAW DFT in our DFT code. rev-vdW-DF2 made the structures and vibrations, from starts that learned potentials proposed, and r²SCAN+rVV10, optB88-vdW and RPBE are single points on those structures. optB88-vdW is close kin to rev-vdW-DF2, so their agreement shows little, and RPBE has no dispersion, so it binds large fragments too weakly. A star marks what is adsorbed. Each fragment is alone in its cell on a clean face, where a film that grows is crowded and rough. Energies are electronic, with no zero-point energy unless they say so. The slab is Ru100, with its lowest 50 atoms held, in a cell of 1.59 nm² by 25 Å, with a dipole correction. Its k-mesh is 2×2 shifted for structures and 3×3 shifted for energies, which are extrapolated from a Gaussian smearing of 0.2 eV. Each energy had a search for lower electronic states. rev-vdW-DF2's also tested for a magnet, and the other methods have spin only where it found one. Wavenumbers are with the slab held still, so by the reduced mass the stretch of a bond to one of its atoms is too low, by up to about half where that atom is much the lighter. Reactants and products are each at their lowest found, and apart, from runs that aren't among those timed here. Atoms count as bonded within 1.22 times the sum of their covalent radii plus 0.1 Å, and hollows of different stacking aren't told apart.", "search": "The learned potential PET-MAD began 32 scans, and refined the lowest, which it also tried at 24 other places. Another learned potential climbed from 32 copies of the lowest tops. DFT tried 2 of the lowest paths, and a lower one may exist. Moves between sites and conformers are taken to be faster than the step. One calculator jumped between all these structures, which is the likely cause of any warning on its trajectory's energy.", "known_errors": ["Against 15 barriers of small molecules on Ru, Rh, Ir and NiAl, derived from measurements (three are those of functionals that match molecular beams, one of them RPBE), the mean absolute error was 0.41 eV (46% of the mean size) in rev-vdW-DF2, 0.50 (55%) in r²SCAN+rVV10, 0.35 (39%) in optB88-vdW and 0.16 (18%) in RPBE. On average rev-vdW-DF2 put the 7 from the gas 0.56 eV (77%) too low, the 5 splittings on the surface 0.29 eV (31%) too low and the 3 recombinations 0.28 eV (22%) too high. In rev-vdW-DF2, 29 differences between them of over 0.2 eV (0.87 on average) were 58% off, and 86% had the right sign. So rev-vdW-DF2 missed our pass mark (0.2 eV and 25%, with differences under 50% off and 85% right in sign). RPBE met it. Trends between faces are barely tested. No measured case had a halogen, a precursor or a large ligand, or was on Mo or a silicide.", "In all 26 whole reactions that were checked against tabulated enthalpies (of metal halides, carbonyls and RuO₄), all four methods put the way from the gaseous precursor to the film too far uphill, by a mean 1.6 to 1.9 eV a molecule (47% to 57% of the mean size). Their spread doesn't show this error, and how it's shared among the steps is unknown.", "A random 162 steps were searched again on PET-MAD alone, about three times as hard and from another seed. In rev-vdW-DF2 its top was over 0.1 eV lower (about 14% of a typical barrier) in 24, and that much higher in 11. Only 10 of the lower ones were converged saddles that lead to the products, and those were at most 0.5 eV lower.", "As a test of the program alone, VASP made r²SCAN+rVV10 single points on the same structures for 1099 steps of smaller fragments without spin. Its barriers differed from our DFT code's by a mean 0.004 eV (0.6% of their mean size), and by at most 0.03."], "outcome": "The top is a saddle that was converged on DFT's forces, with a negative curvature along its mode. DFT relaxations from its two sides gave the structures before and after it. Those could stop at 0.05 eV/Å, so either may be a shelf and no true minimum.", "top_above_the_reactants_eV": {"r²SCAN+rVV10": 0.85, "optB88-vdW": 0.93, "RPBE": 0.85}, "reaction_energy_eV": {"rev-vdW-DF2": 0.09, "r²SCAN+rVV10": 0.02, "optB88-vdW": 0.19, "RPBE": 0.26, "range": "0.24 eV, 171% of their mean size (0.17 eV without RPBE)", "signs": "too near zero to tell"}, "rates": {"about": "By transition-state theory, at kT/h over the highest in free energy of the top and the two sides, with no tunnelling, diffusion or count of equivalent paths. Where two fragments meet, a constant is per site, and is to be multiplied by both coverages. The adsorbate's atoms vibrate harmonically on a rigid slab, with imaginary modes and those under 50 cm⁻¹ raised to that, which understates the entropy of what is loosely bound.", "°C": [200, 300, 400], "forward": {"rev-vdW-DF2_zero_point_change_to_the_top_eV": -0.09, "rev-vdW-DF2_prefactor_over_the_top_at_300_°C_per_s": "9.7e+13", "log10_rate_constant_per_s": {"rev-vdW-DF2": [4.8, 6.5, 7.7], "r²SCAN+rVV10": [5.8, 7.3, 8.4], "optB88-vdW": [5.0, 6.6, 7.8], "RPBE": [5.8, 7.3, 8.3], "range": [1.0, 0.8, 0.7], "range_without_RPBE": [1.0, 0.8, 0.7]}}, "backward": {"rev-vdW-DF2_zero_point_change_to_the_top_eV": -0.06, "rev-vdW-DF2_prefactor_over_the_top_at_300_°C_per_s": "2.4e+14", "log10_rate_constant_per_s": {"rev-vdW-DF2": [5.9, 7.5, 8.5], "r²SCAN+rVV10": [6.2, 7.7, 8.7], "optB88-vdW": [7.2, 8.5, 9.4], "RPBE": [8.6, 9.7, 10.5], "range": [2.7, 2.2, 2.0], "range_without_RPBE": [1.3, 1.0, 0.9]}}}, "in_rev-vdW-DF2": {"apart": {"Ru(acac)(CO)2*": "Ru to 3 Ru; C to 1 Ru (×3); O to 1 Ru; C to 3 Ru", "Ru(CO)2*": "Ru to 3 Ru; C to 2 Ru; O to 1 Ru; C to 3 Ru", "acac*": "C to 1 Ru (×2); O to 2 Ru (×2); C to 2 Ru"}, "along_the_path": {"before": {"eV_against_the_top_on_the_structures_mesh": -0.42, "parting_Ru1–O15_Å": 2.09, "bonded": "Ru to 3 Ru; O to 1 Ru (×2); C to 1 Ru (×4); H to 1 Ru"}, "top": {"eV_against_the_top_on_the_structures_mesh": 0.0, "parting_Ru1–O15_Å": 2.59, "bonded": "Ru to 3 Ru; H to 1 Ru; O to 1 Ru (×2); C to 1 Ru (×3)"}, "after": {"eV_against_the_top_on_the_structures_mesh": -0.23, "parting_Ru1–O15_Å": 3.19, "bonded": "Ru to 3 Ru; H to 1 Ru (×2); O to 1 Ru (×2); C to 1 Ru (×3)"}}, "at_the_top": {"bonds_to_the_slab_Å": {"Ru1–Ru(s)": [2.48, 2.66, 2.88], "H5–Ru(s)": [1.92], "O7–Ru(s)": [2.06], "C8–Ru(s)": [2.22], "O15–Ru(s)": [2.11], "C16–Ru(s)": [1.98], "C18–Ru(s)": [2.37]}, "own_bonds_Å": {"C2–H5": 1.17, "C2–C6": 1.5, "C6–O7": 1.31, "C6–C8": 1.45, "C8–C10": 1.44, "C10–C11": 1.5, "C11–H13": 1.14, "C10–O15": 1.32, "Ru1–C16": 2.04, "C16–O17": 1.19, "Ru1–C18": 1.87, "C18–O19": 1.18}, "bader_charge_e": -1.02, "bader_charges_e": {"Ru1": 0.48, "C2": -0.05, "C6": 0.66, "O7": -1.06, "C8": -0.13, "C10": 0.66, "C11": -0.03, "O15": -1.11, "C16": 0.72, "O17": -1.1, "C18": 0.76, "O19": -1.09}, "work_function_eV": {"clean": 5.29, "with_it": 4.72}, "d_band_centre_of_the_bonded_atoms_when_clean_eV": -1.46, "largest_move_of_a_slab_atom_Å": 0.13, "wavenumbers_cm-1": "132i 45 55 66 85 97 103 112 128 158 180 192 208 211 227 238 287 314 332 361 373 395 398 416 439 445 488 502 580 600 780 865 883 940 955 974 995 1120 1171 1250 1281 1321 1339 1373 1384 1410 1438 1504 1746 1816 2194 2440 2948 2954 3051 3053 3067", "structure_Å": "Ru1 0.00 0.00 2.13; C2 -2.35 -5.58 2.61; H3 -1.58 -5.77 3.38; H4 -3.34 -5.86 2.97; H5 -2.01 -6.40 1.85; C6 -2.24 -4.15 2.17; O7 -1.04 -3.64 2.05; C8 -3.42 -3.32 2.25; H9 -4.31 -3.78 2.70; C10 -3.40 -1.88 2.27; C11 -4.63 -1.16 2.75; H12 -5.42 -1.84 3.10; H13 -5.08 -0.45 1.98; H14 -4.33 -0.45 3.54; O15 -2.32 -1.15 2.10; C16 -1.23 1.62 2.05; O17 -1.65 2.18 3.01; C18 1.57 0.96 2.45; O19 2.36 1.51 3.14; Ru(s) 1.65 1.20 0.09; Ru(s) -1.08 1.33 0.09; Ru(s) 0.36 -1.10 -0.05; Ru(s) -2.40 -5.85 0.05; Ru(s) -0.99 -3.47 -0.01; Ru(s) -3.76 -3.44 0.06; Ru(s) -2.37 -1.07 -0.01"}}, "notes": ["Whatever has over nine atoms other than H is in a wider cell than the rest. Each energy is taken against its own cell's clean slab."], "doubts": ["Some of these results are doubtful; see the notes after them."], "notes_on_the_results": {"doubts": ["Ru(acac)(CO)2* has a ligand that touches its Ru only by another atom than the usual C, which is 2.64 Å away.", "Ru(CO)2* has a ligand that touches its Ru only by another atom than the usual C, which is 2.55 Å away."]}, "run_times": ["a search for a fragment's poses with the learned potential PET-MAD (119 atoms): 535 s on 16 vCPUs (AMD EPYC).", "a search for a step's saddles with the learned potential PET-MAD, 2 runs (119 atoms): 2,589 to 2,814 s each on 16 vCPUs (AMD EPYC).", "rev-vdW-DF2 search for a saddle and its ends in our DFT code, with the learned potential PET-MAD choosing the steps, 2 runs (119 atoms): 445 to 2,216 s each on 16 vCPUs (AMD EPYC).", "rev-vdW-DF2 relaxation of a slab in our DFT code (100 atoms): 82 s on 16 vCPUs (AMD EPYC).", "rev-vdW-DF2 single point on a slab in our DFT code, with a search for lower electronic states, 3 runs (100 to 119 atoms): 47 to 843 s each on 16 vCPUs (AMD EPYC).", "r²SCAN+rVV10 single point on a slab in our DFT code, with a search for lower electronic states, 2 runs (100 to 119 atoms): 266 to 359 s each on 16 vCPUs (AMD EPYC).", "optB88-vdW single point on a slab in our DFT code, with a search for lower electronic states, 2 runs (100 to 119 atoms): 78 to 107 s each on 16 vCPUs (AMD EPYC).", "RPBE single point on a slab in our DFT code, with a search for lower electronic states, 2 runs (100 to 119 atoms): 54 to 117 s each on 16 vCPUs (AMD EPYC).", "searches for saddles and their ends with a learned potential, and not DFT (119 atoms): 27 s on one shared H100.", "rev-vdW-DF2 force constants of an adsorbate by finite differences in our DFT code, 4 runs (119 atoms): 761 to 1,398 s each on 16 vCPUs (AMD EPYC)."]}